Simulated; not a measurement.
{"formula": "LaY8", "space_group": "Fmm2", "property": "orbital make-up of the electronic states", "method": {"name": "r²SCAN, with Löwdin's projections of the states", "program": "our DFT code", "known_error": "In our tests on 61 crystals, our DFT code and VASP agreed within 0.05 eV on a centre and 1 point on a share nine times in ten, but another choice of orbitals often changes a share by 10 to 60% of itself, and typically moves a centre by 0.1 eV, or by 0.3 for an early metal's d and 0.7 for a metal's p."}, "notes": ["Our DFT code projects the states on free atoms' orbitals, made orthogonal by Löwdin's method, and our own script averages over energy, so counts and shares are approximate.", "A shell's centre is the mean energy of the middle 80% of its filled states, over all its element's atoms, and its marks are the means around their 10% and 90% points. Its count includes its share of the bonds, so a formally empty shell has one too.", "Energies are from the Fermi level, and states are counted down to −12 eV, or −17 for La 5d and Y 4d. A shell may have gaps between its marks, so its centre is a mean and needn't be a level. Weight in a distant band can pull a mark far out, and the centre too.", "Densities of states are of both spins, and are converged to about 5%, except beside narrow peaks and in dips. Those at the Fermi level are averaged over about 0.1 eV, so beside a steep edge they take in its tail.", "The rest of the states lies in shells that aren't named, such as most elements' outer s, or in no orbital, as between the atoms. Most metals' empty p shells aren't projected on, so their neighbours' counts and shares take in part of that weight.", "The d shells of La and Y are wide enough to take in part of the neighbours' states, so their weight in the filled states and at the Fermi level can be too high.", "The f shell of La is empty in the free atom, so its count is mixed in from other states, and its weight in the filled states and at the Fermi level depends much on the projection.", "The remaining notes are on the crystal's structure and ground state.", "r²SCAN can give a metal moments that are too large, or that the real one lacks, and can choose the wrong order."], "values": {"filled_shells": {"La 5d": {"electrons_per_atom": 2.6, "centre_eV": -1.0, "lower_mark_eV": -2.1, "upper_mark_eV": -0.2}, "La 4f": {"electrons_per_atom": 0.1, "centre_eV": -0.59, "lower_mark_eV": -1.4, "upper_mark_eV": -0.1}, "Y 4d": {"electrons_per_atom": 2.0, "centre_eV": -0.92, "lower_mark_eV": -2.0, "upper_mark_eV": -0.2}}, "states_at_the_fermi_level_per_eV_per_atom": 0.98, "mean_states_per_eV_per_atom_in_ranges_from_the_fermi_level": {"−1.5 to 0 eV": 1.25, "−0.3 to 0 eV": 1.14, "0 to 0.3 eV": 0.96, "0 to 1.5 eV": 1.52}, "shares_at_the_fermi_level_percent": {"Y 4d": 74, "La 5d": 11, "La 4f": 1, "the rest": 14}, "states_at_the_fermi_level_per_eV_per_atom_of_its_element": {"La 5d": 1.0, "La 4f": 0.096, "Y 4d": 0.82}}, "structure": {"cell": {"a": 5.295, "b": 15.775, "c": 14.778}, "sites": [["La", "4a", 0, 0, 0], ["Y", "4a", 0, 0, 0.3302], ["Y", "4a", 0, 0, 0.6631], ["Y", "8c", 0, 0.1653, 0.8299], ["Y", "8c", 0, 0.1678, 0.163], ["Y", "8c", 0, 0.1683, 0.5014]], "relaxed_in": "r²SCAN", "starting_structure": "a calculated one from the Alexandria database"}, "ground_state": {"method": "r²SCAN", "program": "our DFT code", "energy_above_hull_meV_per_atom": 54, "magnetic_order": "ferromagnetic"}, "notes_on_the_results": {"notes": ["Within 1.5 eV of the Fermi level the density of states, per eV and atom and averaged over about 0.1 eV, is highest (2.05) at +1.30 eV. Within 1.5 eV of the Fermi level it is lowest (0.85) at −1.45 eV.", "The remaining notes are on the crystal's structure and ground state.", "The crystal's relaxation began in space group I4/mmm with 9 atoms in the primitive cell, and didn't keep that symmetry."]}, "run_times": {"this_property": ["Our DFT code, r²SCAN single point with density of states (9 atoms, 8×8×8 k-mesh, 14×14×14 k-mesh for the density of states, spin-polarised): 5.3 min on 16 vCPUs (AMD EPYC)."]}}